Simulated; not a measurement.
{"formula": "Tl3PrS3", "space_group": "P2_1/m", "property": "refractive index and optical absorption", "method": {"name": "r²SCAN+rVV10 by independent particles, moved to HSE06's gap, without excitons, local fields, phonons or spin–orbit coupling", "program": "our DFT code", "known_error": "We have no test with 4f electrons held in the core, and in our tests on 54 other crystals with direct gaps over 1.2 eV, it missed the refractive index measured below the gap by 3% on average."}, "notes": ["If p, d or f levels of Tl form a band edge, spin–orbit coupling mixes them, which can brighten a weak or forbidden transition, though not one that parity forbids, and can shrink the spread between polarisations. The 4f electrons of Pr are held in the core, so every transition from or to them is missing, and the real crystal can absorb light below these onsets.", "The onsets share the error of HSE06's gap. In our tests on six semiconductors with 4f electrons in the core, HSE06's gap was narrower than the measured one, mostly an edge of absorption, by 0.35 eV on average and by up to 0.6.", "The remaining notes are on the crystal's structure and ground state.", "Pr is calculated as trivalent, with its 4f electrons held in the core, so their moment and levels are left out. Its PAW file is pslibrary's, regenerated with an added f projector that was set by agreement with VASP.", "The gap in r²SCAN+rVV10 is typically 20 to 30% too narrow, by our tests.", "The ground state's values with spin–orbit coupling are our DFT code's without it, plus the changes that VASP finds in r²SCAN, since our DFT code can't add it with our PAW files that hold 4f electrons in the core."], "caution": "Some of these results are doubtful; see the notes after them.", "values": {"refractive_index_at_long_wavelengths": 2.73, "electronic_permittivity": 7.44, "refractive_index_at_589_nm": 3.11, "refractive_index_at_589_nm_by_polarisation": {"at 39° from c": 3.04, "along b": 3.07, "at 47° from a": 3.21}, "birefringence_at_long_wavelengths": 0.074, "birefringence_at_589_nm": 0.177, "abbe_number": null, "onset_of_direct_absorption_at_1_per_μm_eV": 2.26, "onset_above_band_gap_eV": 0.5, "onset_of_direct_absorption_at_10_per_μm_eV": 2.77, "direct_absorption_at_589_nm_per_μm": 0.097, "efficiency_of_an_ideal_solar_cell_0.5_μm_thick_by_direct_absorption_percent": 13.2}, "structure": {"cell": {"a": 8.644, "b": 4.166, "c": 11.906, "beta": 98.4}, "sites": [["Tl", "2e", 0.1019, 0.25, 0.3531], ["Tl", "2e", 0.1863, 0.25, 0.8531], ["Tl", "2e", 0.6661, 0.25, 0.8866], ["Pr", "2e", 0.6113, 0.25, 0.382], ["S", "2e", 0.1628, 0.25, 0.603], ["S", "2e", 0.5751, 0.25, 0.1424], ["S", "2e", 0.6186, 0.25, 0.6235]], "relaxed_in": "r²SCAN+rVV10", "starting_structure": "a calculated one from the Alexandria database"}, "ground_state": {"method": "r²SCAN+rVV10", "program": "our DFT code", "energy_above_hull_meV_per_atom": 3, "magnetic_order_without_4f_moments": "none"}, "notes_on_the_results": {"notes": ["Every transition is moved up by 0.27 eV, which makes the least direct gap 2.09 eV, as in HSE06. The band gap in HSE06 is 1.76 eV, and without phonons nothing is absorbed between the two.", "The transition across r²SCAN+rVV10's least direct gap, at Γ, is forbidden or nearly so: its Kane energy 2|p|²/m is under 0.01 eV. The first transition at that point whose mean Kane energy is 1 eV or more lies 0.11 eV higher.", "Some polarisation reaches 1 per μm at 2.17 eV, and at 2.65 eV all of them do, a spread of 0.47 eV. The first polarisation lies at 22° from a and the last along b, 90° apart.", "Up to 9 eV, the mean ε₂, smoothed by 0.1 eV, has a peak of 13 at 4.4 eV.", "Light of 589 nm lies above the direct gap, so the index there is the real part of a complex one, which we haven't tested and which can change fast with the wavelength. The mean index rises by 0.3990 from 656 to 486 nm, for an Abbe number of 5.3, which doesn't count, since the crystal absorbs at or near those wavelengths.", "Sunlight (AM1.5G) offers 20.6 mA/cm² above the band gap of 1.76 eV, of which a film 500 nm thick on a mirror, with no reflection at its front, absorbs 9.9 by direct transitions. With only the radiative loss of a perfect absorber with that gap, a film's efficiency would be 13.2%. With so indirect a gap a real film also absorbs with a phonon's help, as silicon does, and could be far more efficient.", "Spin–orbit coupling, which is left out, narrows the least direct gap by an estimated 0.07 eV, and may move the onsets by as much."]}, "run_times": {"this_property": ["Our DFT code, HSE06 single point with band energies (14 atoms, 40 k-points, bands at 5 k-points): 2.6 min on 32 vCPUs (Intel Xeon).", "Our DFT code, r²SCAN+rVV10 single point with independent-particle optics (14 atoms, 40 k-points, 20-point k-mesh for the optics, 153 bands, k·p interpolation between the k-points): 2.5 min on 4 vCPUs (Intel Xeon).", "Our DFT code, r²SCAN+rVV10 single point with independent-particle optics (14 atoms, 40 k-points, 1 k-point for the optics, 37 empty bands): 65 s on 4 vCPUs (Intel Xeon).", "Together these used 97 vCPU-minutes."]}}